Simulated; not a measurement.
{"formula": "CdFe2PaO6", "space_group": "P1", "property": "Bader charges", "method": {"name": "r²SCAN+U (U = 2.5 eV on Fe), with Bader's analysis of the density", "program": "our DFT code", "known_error": "In our tests on over 100 crystals, our DFT code's and VASP's mean charges of an element differed by 0.01 e in the median, and by about 0.3 e at most, in perchlorates, where our DFT code's match a calculation with all the electrons."}, "notes": ["Sites are numbered by element in the order of the structure's list, and are given only where an element's atoms differ by 0.05 e or more.", "A Bader charge is not an oxidation state: in a salt it's usually smaller, and in an alloy it also counts how the atoms share the space.", "Our own script averages the atoms' charges, and gives any maximum of the density on a bond between two like atoms of a non-metal or metalloid to those atoms.", "The values leave out spin–orbit coupling.", "The remaining notes are on the crystal's structure and ground state.", "Few compounds of Pa have been made, so a missing competing phase is likelier than usual.", "In our tests on oxides, the gap in r²SCAN with a U missed measured ones by 0.5 eV on average, and was about as often too wide as too narrow.", "r²SCAN+U can choose the wrong magnetic order, or give one to a crystal that really has none."], "values": {"mean_charges_e": {"Cd": 1.35, "Fe": 1.68, "Pa": 2.93, "O": -1.27}, "charges_of_unlike_sites_e": {"Fe1": 1.89, "Fe2": 1.48}, "mean_basin_volumes_Å3": {"Cd": 14.3, "Fe": 8.7, "Pa": 16.0, "O": 12.7}}, "structure": {"cell": {"a": 5.464, "b": 5.479, "c": 5.675, "alpha": 91.34, "beta": 117.64, "gamma": 119.37}, "sites": [["Cd", "1a", 0, 0, 0], ["Fe", "1a", 0.4375, 0.2172, 0.6527], ["Fe", "1a", 0.4502, 0.722, 0.1724], ["Pa", "1a", 0.0221, 0.5102, 0.5322], ["O", "1a", 0.274, 0.8322, 0.3665], ["O", "1a", 0.2812, 0.9385, 0.8457], ["O", "1a", 0.5038, 0.5699, 0.8555], ["O", "1a", 0.5387, 0.4316, 0.3762], ["O", "1a", 0.907, 0.3379, 0.844], ["O", "1a", 0.9461, 0.1009, 0.3745]], "relaxed_in": "r²SCAN+U (U = 2.5 eV on Fe)", "starting_structure": "a calculated one from the Alexandria database"}, "ground_state": {"method": "r²SCAN+U", "program": "our DFT code", "energy_above_hull_meV_per_atom": 83, "magnetic_order": "ferrimagnetic"}, "run_times": {"this_property": ["Our DFT code, r²SCAN+U single point with Bader charges (10 atoms, 7×7×7 k-mesh, spin-polarised): 74 s on 16 vCPUs (Intel Xeon)."]}}